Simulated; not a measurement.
{"material": "amorphous SiO₂/largely crystalline HfO₂ with an oxide layer of 50% Ba and 50% V", "family": "dipole layers between amorphous silica and largely crystalline hafnia", "design": {"dopant": "Ba", "codopant": "V", "share": 50}, "added_cations_1e14_per_cm2": {"Ba": 3.63, "V": 3.63}, "method": "Learned potentials made this structure. NEP89 quenched the two films, and PET-MAD relaxed them, and then, with every mass set to 25 u, melted the middle of the stack at 5000 K, held it at 3200 K for 4.5 ps, cooled it to 1400 K in 9 ps and then to 100 K, and relaxed it. r²SCAN at 500 eV (PAW, Γ point, dipole correction) then relaxed it for up to 12 steps, towards 0.12 eV/Å. Atoms tagged 0 stayed where the potentials put them, and those tagged 2 moved as one body. The undoped stacks' and crystalline oxides' values were calculated beforehand in the DFT code, with the same PAW files. A threshold shift is the vacuum step of a blank, which is the same stack with a layer of HfO₂, less this stack's.", "check_against_measurements": "This method missed its check: for six elements, differences between mean shifts were 0.32 V off, where 0.25 was allowed and predicting no change gives 0.44. That supports a large change's direction, and not its size. The other quantities are unchecked. No measured shift was compared for Ba. No measured shift was compared for V.", "limits": "There is no silicon channel, gate metal or fixed charge, and the layer was put at the interface by hand. The potentials have no explicit long-range electrostatics. PET-MAD's energies favour large dipoles more than r²SCAN's do, so it probably exaggerates differences between layers. The slab's free faces can set its gap. The melt's height is fixed by an assumed volume for each oxide, which the added thickness mostly repeats.", "note": "This is one small glass. Its step scatters from glass to glass by 0.6 to 1.2 V, depending on the layer, so only the mean of many is a prediction. A state's shares are as the DFT code divides it among the atoms, and another division would give other shares.", "zero_of_the_shifts": "The blank only adds HfO₂ to HfO₂, which should shift nothing, yet its vacuum step lies 0.26 ± 0.05 V from that of the stack with no layer, for an unknown cause. So the zero of these shifts is unsure by about that much, and those from the blank were mostly more negative than the measured ones.", "threshold_shift_of_all_cells_V": {"mean": -0.621, "standard_error": 0.083, "cells": 127, "mean_from_the_stack_with_no_layer": -0.362}, "r2SCAN": {"vacuum_step_hafnia_less_silica_eV": -0.739, "slab_gap_eV": 2.345, "highest_filled_state_shares": {"Si": 0.0, "O": 0.95, "Hf": 0.05, "Ba": 0.0, "V": 0.0}, "lowest_empty_state_shares": {"Si": 0.01, "O": 0.29, "Hf": 0.01, "Ba": 0.0, "V": 0.69}, "threshold_shift_V": -1.093, "largest_force_left_eV_per_angstrom": 0.596, "dopants": {"Ba": {"effective_coordination_number": 7.05, "oxygen_bond_angstrom": 2.796, "share_of_its_oxygens_on_Si": 0.44, "share_of_its_oxygens_on_Hf": 0.44}, "V": {"effective_coordination_number": 3.8, "oxygen_bond_angstrom": 1.719, "share_of_its_oxygens_on_Si": 0.33, "share_of_its_oxygens_on_Hf": 0.27}}, "Si_O_Si_bridges": 43, "oxygens_on_one_Si": 10, "O_O_bonds": 0}, "structure_from_the_learned_potentials": {"cell_angstrom": [10.5, 10.5, 30.0], "elements": "Si O O O O Si O Si O O O O O O O O Si O O O O Si Si O Si Si Si Si O O O O O O O O O Si O O O Si Si O O O Si O Si Si Si Si O O Si O O O O O O O Si Si O O Si Si O Si O O Hf O O O Hf O O Hf O Hf Hf Hf O O O Hf Hf Hf O O O O O O O O O O O Hf O Hf Hf O O O Hf Hf O Hf O Hf O O O O O Hf Hf O O O O O Hf O O O O Hf Hf O Hf O O O O O O O Hf Hf Ba V Ba O V O V O O O O O O O O O O Ba Ba O V O", "tags": "1111100110011010000000000111011101111111110010011001101101101011000000012121111111212112121212121221222211211111112122222122211122122111222212221111111111111111111111", "positions_angstrom": [[2.81, 0.452, 11.293], [6.491, 4.894, 12.085], [3.318, 0.898, 19.192], [2.92, 4.744, 11.865], [7.601, 1.814, 13.798], [8.188, 0.898, 6.894], [1.486, 5.811, 5.245], [7.079, 2.531, 15.218], [0.8, 6.518, 12.033], [5.612, 6.841, 7.242], [10.018, 4.666, 8.504], [8.841, 5.683, 11.228], [8.462, 8.483, 15.039], [2.063, 1.444, 7.865], [8.795, 9.277, 10.329], [3.98, 1.221, 5.916], [5.26, 0.381, 6.487], [0.76, 6.857, 7.56], [5.217, 0.581, 8.088], [10.128, 4.132, 5.998], [8.543, 2.496, 7.221], [6.962, 6.324, 8.04], [1.515, 7.2, 6.154], [6.756, 0.891, 6.082], [4.861, 9.972, 9.196], [1.436, 5.165, 11.38], [8.731, 0.32, 9.766], [8.563, 9.014, 13.512], [9.312, 0.175, 5.92], [2.896, 2.056, 11.619], [6.936, 7.384, 11.076], [0.453, 3.998, 11.976], [3.102, 7.544, 6.368], [1.672, 0.175, 10.14], [3.821, 0.088, 16.442], [2.797, 9.976, 12.517], [6.228, 9.428, 9.858], [7.545, 8.423, 16.406], [4.18, 0.139, 10.453], [10.031, 1.227, 9.395], [6.723, 5.467, 9.442], [5.674, 4.636, 13.506], [1.259, 4.335, 5.958], [4.125, 8.691, 8.503], [1.582, 5.544, 9.827], [7.865, 5.227, 7.175], [2.407, 1.551, 6.235], [8.064, 1.08, 11.117], [9.735, 6.298, 12.461], [0.943, 5.465, 8.382], [9.067, 4.085, 7.253], [7.471, 8.425, 9.916], [5.113, 6.037, 14.005], [0.387, 9.993, 7.784], [8.013, 0.692, 12.712], [9.164, 7.782, 12.729], [1.448, 0.438, 5.539], [7.146, 9.732, 12.969], [6.596, 3.988, 14.723], [7.754, 7.709, 8.473], [9.699, 5.401, 13.803], [8.077, 10.421, 8.239], [7.237, 5.765, 10.97], [3.142, 3.291, 12.626], [0.643, 8.482, 5.602], [5.111, 9.277, 6.163], [0.287, 9.986, 6.161], [4.492, 8.036, 7.046], [2.027, 2.975, 5.501], [0.948, 0.635, 8.785], [1.867, 4.512, 7.462], [2.047, 3.192, 13.825], [8.422, 9.712, 23.216], [2.868, 8.147, 15.205], [4.541, 9.706, 24.703], [5.967, 2.521, 20.201], [9.972, 0.994, 20.6], [0.68, 9.693, 20.813], [5.911, 0.403, 18.187], [2.181, 6.147, 19.519], [8.798, 4.565, 18.961], [4.838, 7.982, 20.576], [0.588, 0.951, 24.313], [2.071, 9.646, 19.348], [7.307, 0.964, 22.933], [0.724, 6.175, 21.017], [6.238, 7.981, 19.009], [5.839, 0.958, 24.327], [7.447, 6.286, 19.302], [3.179, 6.196, 23.222], [0.803, 0.962, 19.045], [1.732, 9.698, 24.741], [3.424, 9.652, 21.078], [4.542, 6.2, 24.704], [0.983, 4.466, 19.209], [1.734, 6.196, 24.741], [8.502, 1.049, 19.097], [6.987, 6.212, 24.755], [1.737, 2.697, 24.74], [0.861, 4.671, 15.516], [4.592, 4.456, 22.739], [0.59, 7.949, 24.318], [4.588, 0.954, 22.741], [0.589, 4.449, 24.317], [2.097, 2.667, 19.43], [3.504, 4.391, 19.154], [4.545, 2.708, 24.696], [8.63, 2.814, 20.94], [7.575, 2.954, 18.932], [10.127, 7.898, 20.674], [5.906, 1.389, 15.563], [4.703, 0.931, 20.621], [8.658, 6.169, 21.04], [10.057, 4.454, 20.641], [9.834, 0.963, 22.73], [3.502, 2.696, 21.095], [9.839, 7.957, 22.734], [4.592, 7.948, 22.744], [9.792, 9.712, 24.688], [5.838, 4.458, 24.329], [8.425, 6.212, 23.222], [3.5, 6.202, 21.082], [7.31, 7.96, 22.936], [6.988, 2.71, 24.749], [6.984, 9.71, 24.746], [0.958, 7.779, 19.115], [4.914, 4.399, 20.513], [3.474, 7.954, 19.099], [2.061, 0.949, 22.925], [9.793, 6.207, 24.695], [0.685, 2.662, 20.921], [8.423, 2.713, 23.218], [3.178, 9.7, 23.224], [7.596, 6.923, 16.984], [7.536, 9.636, 19.313], [1.326, 10.432, 14.896], [9.836, 4.46, 22.733], [2.065, 7.947, 22.932], [7.309, 4.465, 22.938], [2.061, 4.448, 22.927], [9.984, 2.657, 14.331], [9.795, 2.708, 24.69], [5.84, 7.956, 24.331], [3.177, 2.7, 23.219], [4.508, 8.276, 12.774], [5.488, 0.095, 16.602], [10.484, 6.954, 16.585], [6.004, 8.953, 16.006], [0.374, 3.887, 13.849], [1.852, 2.783, 17.355], [2.378, 9.629, 15.825], [2.249, 5.906, 17.385], [6.27, 4.603, 18.801], [3.643, 4.193, 15.894], [5.979, 6.19, 20.746], [9.374, 10.424, 13.291], [8.153, 9.622, 17.284], [1.488, 9.453, 17.296], [8.78, 7.939, 19.193], [5.964, 9.84, 20.665], [7.827, 2.62, 16.673], [10.171, 1.086, 16.604], [4.799, 6.408, 16.577], [8.671, 9.74, 21.049], [2.195, 4.309, 16.602], [4.656, 3.398, 13.166]]}, "structure_after_r2SCAN": {"cell_angstrom": [10.5, 10.5, 30.0], "elements": "Si O O O O Si O Si O O O O O O O O Si O O O O Si Si O Si Si Si Si O O O O O O O O O Si O O O Si Si O O O Si O Si Si Si Si O O Si O O O O O O O Si Si O O Si Si O Si O O Hf O O O Hf O O Hf O Hf Hf Hf O O O Hf Hf Hf O O O O O O O O O O O Hf O Hf Hf O O O Hf Hf O Hf O Hf O O O O O Hf Hf O O O O O Hf O O O O Hf Hf O Hf O O O O O O O Hf Hf Ba V Ba O V O V O O O O O O O O O O Ba Ba O V O", "tags": "1111100110011010000000000111011101111111110010011001101101101011000000012121111111212112121212121221222211211111112122222122211122122111222212221111111111111111111111", "positions_angstrom": [[2.798, 0.504, 11.303], [6.648, 4.879, 12.025], [2.994, 0.804, 18.778], [3.011, 4.804, 11.77], [7.466, 1.921, 13.564], [8.188, 0.898, 6.894], [1.486, 5.811, 5.245], [6.916, 2.573, 14.996], [0.93, 6.627, 11.934], [5.612, 6.841, 7.242], [10.018, 4.666, 8.504], [8.945, 5.803, 11.084], [8.346, 8.535, 14.7], [2.063, 1.444, 7.865], [8.804, 9.342, 10.301], [3.98, 1.221, 5.916], [5.26, 0.381, 6.487], [0.76, 6.857, 7.56], [5.217, 0.581, 8.088], [10.128, 4.132, 5.998], [8.543, 2.496, 7.221], [6.962, 6.324, 8.04], [1.515, 7.2, 6.154], [6.756, 0.891, 6.082], [4.861, 9.972, 9.196], [1.546, 5.263, 11.302], [8.73, 0.373, 9.711], [8.62, 9.148, 13.234], [9.312, 0.175, 5.92], [2.979, 2.122, 11.435], [6.983, 7.411, 11.061], [0.509, 4.118, 11.806], [3.102, 7.544, 6.368], [1.656, 0.184, 10.157], [3.51, 0.113, 15.547], [2.803, 10.173, 12.641], [6.231, 9.434, 9.845], [7.285, 8.458, 15.945], [4.144, 0.029, 10.485], [10.041, 1.266, 9.356], [6.737, 5.48, 9.432], [5.694, 4.702, 13.355], [1.259, 4.335, 5.958], [4.125, 8.691, 8.503], [1.685, 5.63, 9.756], [7.865, 5.227, 7.175], [2.407, 1.551, 6.235], [7.967, 1.21, 10.924], [9.847, 6.433, 12.305], [0.943, 5.465, 8.382], [9.067, 4.085, 7.253], [7.493, 8.458, 9.9], [5.089, 6.108, 13.753], [0.387, 9.993, 7.784], [7.923, 0.808, 12.51], [9.332, 7.946, 12.499], [1.448, 0.438, 5.539], [7.152, 9.812, 12.701], [6.556, 4.097, 14.621], [7.754, 7.709, 8.473], [9.771, 5.53, 13.639], [8.077, 10.421, 8.239], [7.328, 5.802, 10.922], [3.202, 3.33, 12.485], [0.643, 8.482, 5.602], [5.111, 9.277, 6.163], [0.287, 9.986, 6.161], [4.492, 8.036, 7.046], [2.027, 2.975, 5.501], [0.948, 0.635, 8.785], [1.867, 4.512, 7.462], [2.052, 3.169, 13.62], [8.086, 9.622, 22.78], [2.786, 7.945, 14.813], [4.205, 9.616, 24.266], [5.613, 2.426, 19.756], [9.632, 0.884, 20.174], [0.351, 9.623, 20.405], [5.422, 0.202, 17.686], [1.834, 6.111, 19.088], [8.479, 4.528, 18.548], [4.528, 7.892, 20.169], [0.251, 0.861, 23.877], [1.782, 9.556, 18.948], [6.97, 0.874, 22.497], [0.383, 6.108, 20.562], [5.895, 7.873, 18.589], [5.502, 0.868, 23.89], [7.126, 6.198, 18.928], [2.843, 6.107, 22.786], [0.456, 0.851, 18.614], [1.396, 9.609, 24.304], [3.104, 9.565, 20.654], [4.205, 6.11, 24.268], [0.67, 4.374, 18.731], [1.397, 6.106, 24.305], [8.128, 0.952, 18.73], [6.65, 6.122, 24.318], [1.4, 2.607, 24.304], [0.783, 4.52, 15.331], [4.255, 4.366, 22.303], [0.253, 7.859, 23.881], [4.251, 0.864, 22.305], [0.252, 4.359, 23.88], [1.765, 2.535, 19.029], [3.162, 4.273, 18.611], [4.208, 2.618, 24.26], [8.288, 2.764, 20.502], [7.276, 2.882, 18.58], [9.785, 7.849, 20.238], [5.681, 1.508, 15.226], [4.379, 0.845, 20.201], [8.33, 6.094, 20.627], [9.75, 4.386, 20.199], [9.498, 0.873, 22.293], [3.168, 2.632, 20.65], [9.502, 7.867, 22.298], [4.255, 7.858, 22.308], [9.455, 9.622, 24.251], [5.502, 4.369, 23.892], [8.088, 6.122, 22.786], [3.173, 6.051, 20.628], [6.973, 7.87, 22.5], [6.651, 2.62, 24.312], [6.648, 9.62, 24.31], [0.614, 7.75, 18.671], [4.55, 4.319, 20.048], [3.154, 7.85, 18.729], [1.724, 0.859, 22.489], [9.456, 6.117, 24.259], [0.327, 2.575, 20.486], [8.086, 2.623, 22.782], [2.841, 9.61, 22.787], [7.282, 6.948, 16.48], [7.19, 9.545, 18.878], [0.645, 9.646, 14.508], [9.5, 4.37, 22.297], [1.729, 7.857, 22.496], [6.973, 4.376, 22.502], [1.725, 4.358, 22.491], [9.919, 2.679, 13.985], [9.458, 2.618, 24.253], [5.504, 7.866, 23.895], [2.841, 2.61, 22.782], [4.614, 8.381, 12.64], [5.121, 0.105, 16.049], [10.148, 6.75, 16.104], [5.785, 9.013, 15.421], [0.391, 3.899, 13.662], [1.687, 2.607, 16.981], [2.087, 9.398, 15.226], [2.011, 5.947, 17.024], [5.942, 4.528, 18.408], [3.53, 4.173, 15.72], [5.648, 6.096, 20.351], [9.326, 10.619, 13.05], [7.826, 9.626, 16.893], [1.568, 9.407, 16.877], [8.43, 7.857, 18.763], [5.632, 9.759, 20.232], [7.683, 2.545, 16.424], [9.976, 0.966, 16.176], [4.548, 6.512, 16.298], [8.339, 9.631, 20.618], [2.12, 4.232, 16.494], [4.712, 3.429, 13.02]]}, "run_times": ["melt and quench of 2 cells with the learned potential PET-MAD, 64 runs (166 atoms): 2,913 to 5,235 s each on 4 vCPUs (AMD EPYC, Intel Xeon).", "r²SCAN relaxation, 128 runs (166 atoms): 122 to 1,188 s each on 16 vCPUs (AMD EPYC, Intel Xeon).", "HSE06 single point, 4 runs (166 atoms): 581 to 1,053 s each on 16 vCPUs (AMD EPYC)."]}